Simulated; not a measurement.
{"formula": "NaUO2Br2", "space_group": "Amm2", "property": "Bader charges", "method": {"name": "r²SCAN+U (U = 1 eV on uranium), with Bader's analysis of the density", "program": "our DFT code", "known_error": "In our tests on over 100 crystals, our DFT code's and VASP's mean charges of an element differed by 0.01 e in the median, and by about 0.3 e at most, in perchlorates, where our DFT code's match a calculation with all the electrons."}, "notes": ["A Bader charge is not an oxidation state: in a salt it's usually smaller, and in an alloy it also counts how the atoms share the space.", "Our own script averages the atoms' charges, and gives any maximum of the density on a bond between two like atoms of a non-metal or metalloid to those atoms.", "The values leave out spin–orbit coupling.", "The remaining notes are on the crystal's structure and ground state.", "The ground state's moments on uranium are the spins alone, without the orbital moments that spin–orbit coupling brings. The real moments on uranium, and their order, may be quite different, or they may vanish.", "In our tests on UO₂, CeO₂ and CeF₃, the gap in r²SCAN+U was about 1 to 3 eV too narrow (against the measured gaps in Chen and Kaltsoyannis, J. Phys. Chem. C 126, 11426, 2022; Lukens et al., Chemical Science, 2023; and Itoh et al., Journal of Luminescence, 2009).", "With spin–orbit coupling a gap in r²SCAN+U is usually too narrow, so it needn't be nearer the real one than the gap without.", "r²SCAN+U can choose the wrong magnetic order, or give one to a crystal that really has none."], "structure": {"cell": {"a": 4.13, "b": 4.141, "c": 17.986}, "sites": [["Na", "2a", 0, 0, 0], ["U", "2b", 0.5, 0, 0.2733], ["O", "2a", 0, 0, 0.2768], ["O", "2b", 0.5, 0, 0.7774], ["Br", "2b", 0.5, 0, 0.1154], ["Br", "2b", 0.5, 0, 0.4368]], "relaxed_in": "r²SCAN+U (U = 1 eV on uranium)", "starting_structure": "a calculated one, made by putting other elements into a structure from the Materials Project or the Crystallography Open Database and relaxing it with the learned potential PET-OMat"}, "values": {"mean_charges_e": {"Na": 0.89, "U": 2.81, "O": -1.11, "Br": -0.74}, "mean_basin_volumes_Å3": {"Na": 10.8, "U": 17.0, "O": 17.6, "Br": 42.4}}, "ground_state": {"method": "r²SCAN+U", "program": "our DFT code", "energy_above_hull_meV_per_atom": 43, "magnetic_order": "antiferromagnetic"}, "notes_on_the_results": {"notes": ["The basins leave out 4% of the cell, where the density is under 0.001 electrons per bohr³."]}, "run_times": {"this_property": ["Our DFT code, r²SCAN+U single point with Bader charges (12 atoms, 192 k-points, spin-polarised): 1.8 min on 16 vCPUs (Intel Xeon)."]}}